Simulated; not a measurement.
{"formula": "C10H10F3NO7", "space_group": "P-1", "property": "spin–orbit splittings at the band edges", "method": {"name": "r²SCAN with spin–orbit coupling", "program": "dft", "known_error": "In our tests on 11 semiconductors with no atom heavier than tellurium, r²SCAN's split-off energies were typically 5% under the measured ones (in Carrier and Wei, arXiv:cond-mat/0403409), while its gaps are usually too narrow, and its spin splittings have had only one test against measurement (Sakano et al., arXiv:1205.3005)."}, "notes": ["The bands, and so the gap, were made self-consistent with spin–orbit coupling, with no atom moved.", "The crystal has an inversion, which with time reversal keeps every level twofold, so no band's spins are split.", "Coordinates of k are in the reciprocal axes of the conventional cell.", "The remaining notes are on the crystal's structure and ground state.", "In a crystal of molecules, the gap in r²SCAN+rVV10 was typically 35 to 45% narrower than by G₀W₀ in our tests."], "values": {"r²SCAN_gap_without_the_coupling_eV": 5.03, "r²SCAN_gap_with_the_coupling_eV": 5.03, "valence_top_at": "near k = (0.12, −0.12, 0.17)", "conduction_bottom_at": "near k = (0, 0.04, −0.5)", "valence_spin_splitting_meV": 0, "valence_spin_splitting_coefficient_α_eV_Å": 0, "conduction_spin_splitting_meV": 0, "conduction_spin_splitting_coefficient_α_eV_Å": 0}, "structure": {"cell": {"a": 5.011, "b": 7.076, "c": 16.242, "alpha": 99.56, "beta": 96.36, "gamma": 96.09}, "sites": [["C", "2i", 0.0521, 0.2461, 0.1352], ["C", "2i", 0.1167, 0.5572, 0.6174], ["C", "2i", 0.1452, 0.4343, 0.6854], ["C", "2i", 0.1702, 0.551, 0.7735], ["C", "2i", 0.3584, 0.1226, 0.6885], ["C", "2i", 0.3735, 0.3216, 0.57], ["C", "2i", 0.3824, 0.3241, 0.6647], ["C", "2i", 0.405, 0.8073, 0.1707], ["C", "2i", 0.4217, 0.9934, 0.3432], ["C", "2i", 0.4219, 0.7694, 0.0753], ["H", "2i", 0.0364, 0.338, 0.088], ["H", "2i", -0.0437, 0.3348, 0.6756], ["H", "2i", 0.1154, 0.8704, 0.8787], ["H", "2i", 0.246, 0.1917, 0.1389], ["H", "2i", 0.1646, 0.0406, 0.6582], ["H", "2i", 0.1834, 0.1474, 0.803], ["H", "2i", 0.2409, 0.1985, 0.5317], ["H", "2i", 0.2584, 0.2195, 0.3339], ["H", "2i", 0.4318, 0.5905, 0.301], ["H", "2i", 0.4307, 0.6687, 0.4523], ["O", "2i", -0.0129, 0.6917, 0.6142], ["O", "2i", 0.0467, 0.3589, 0.2174], ["O", "2i", 0.1816, 0.7898, 0.1948], ["O", "2i", 0.2571, 0.4956, 0.5561], ["O", "2i", 0.2816, 0.9448, 0.3944], ["O", "2i", 0.3585, 0.5591, 0.8278], ["O", "2i", 0.409, 0.1538, 0.3118], ["N", "2i", 0.3616, 0.1359, 0.7791], ["F", "2i", 0.2883, 0.598, 0.0394], ["F", "2i", 0.3048, 0.9045, 0.0403], ["F", "2i", 0.3227, 0.2235, 0.9424]], "relaxed_in": "r²SCAN+rVV10", "starting_structure": "a measured one from the Crystallography Open Database"}, "ground_state": {"method": "r²SCAN+rVV10", "program": "dft", "energy_above_hull_meV_per_atom": 225, "magnetic_order": "none"}, "notes_on_the_results": {"notes": ["Without the coupling, neither edge is a threefold level that lies clear of the other bands, so no split-off energy is given.", "The remaining notes are on the crystal's structure and ground state.", "Its volume ends 10% smaller than in the measured structure from which it began. The calculation leaves out thermal and zero-point expansion."]}, "run_times": {"this_property": ["r²SCAN single point, 2 runs (62 atoms): 5 s (24 k-points) and 24 s (80 k-points) on 16 vCPUs (AMD EPYC).", "r²SCAN single point with band energies, 3 runs (62 atoms, 24 k-points): from 11 s (bands at 15 k-points) to 18 s (bands at 53 k-points) on 16 vCPUs (AMD EPYC), summing to 42 s.", "r²SCAN+SOC single point with band energies (62 atoms, 24 k-points, with a search for the band edges over many further k-points): 30 s on 16 vCPUs (Intel Xeon).", "Together these used 27 vCPU-minutes."]}}